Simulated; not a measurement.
{"formula": "BaSm2Te4", "space_group": "Pnma", "property": "refractive index and optical absorption", "method": {"name": "r²SCAN+rVV10 by independent particles, moved to HSE06's gap, without excitons, local fields, phonons or spin–orbit coupling", "program": "our DFT code", "known_error": "We have no test with 4f electrons held in the core, and in our tests on 54 other crystals with direct gaps over 1.2 eV, it missed the refractive index measured below the gap by 3% on average."}, "notes": ["If p, d or f levels of Te form a band edge, spin–orbit coupling mixes them, which can brighten a weak or forbidden transition, though not one that parity forbids, and can shrink the spread between polarisations. The 4f electrons of Sm are held in the core, so every transition from or to them is missing, and the real crystal can absorb light below these onsets.", "The onsets share the error of HSE06's gap. In our tests on six semiconductors with 4f electrons in the core, HSE06's gap was narrower than the measured one, mostly an edge of absorption, by 0.35 eV on average and by up to 0.6.", "The remaining notes are on the crystal's structure and ground state.", "Sm is calculated as trivalent, with its 4f electrons held in the core, so their moment and levels are left out. Its PAW file is pslibrary's, regenerated with an added f projector that was set by agreement with VASP.", "Sm's empty 4f level may really lie below the conduction band, and narrow the gap.", "Without spin–orbit coupling, a narrow gap in r²SCAN+rVV10 of a compound of Sb, Te, Hg or Tl can be too wide as well as too narrow.", "With spin–orbit coupling a gap in r²SCAN+rVV10 is usually too narrow, so it needn't be nearer the real one than the gap without.", "The ground state's values with spin–orbit coupling are our DFT code's without it, plus the changes that VASP finds in r²SCAN, since our DFT code can't add it with our PAW files that hold 4f electrons in the core."], "caution": "Some of these results are doubtful; see the notes after them.", "values": {"refractive_index_at_long_wavelengths": 2.78, "electronic_permittivity": 7.73, "refractive_index_at_589_nm": 3.28, "refractive_index_at_589_nm_by_polarisation": {"along a": 3.18, "along b": 3.39, "along c": 3.28}, "birefringence_at_long_wavelengths": 0.073, "birefringence_at_589_nm": 0.21, "abbe_number": null, "onset_of_direct_absorption_at_1_per_μm_eV": 2.01, "onset_above_band_gap_eV": 0.67, "onset_of_direct_absorption_at_10_per_μm_eV": 2.59, "direct_absorption_at_589_nm_per_μm": 1.5, "efficiency_of_an_ideal_solar_cell_0.5_μm_thick_by_direct_absorption_percent": 16.1}, "structure": {"cell": {"a": 13.785, "b": 4.522, "c": 16.407}, "sites": [["Ba", "4c", 0.24, 0.25, 0.1678], ["Sm", "4c", 0.0638, 0.25, 0.3916], ["Sm", "4c", 0.0802, 0.25, 0.9028], ["Te", "4c", 0.0898, 0.25, 0.5789], ["Te", "4c", 0.2936, 0.25, 0.8329], ["Te", "4c", 0.369, 0.25, 0.5287], ["Te", "4c", 0.4751, 0.25, 0.2835]], "relaxed_in": "r²SCAN+rVV10", "starting_structure": "a measured one from the Crystallography Open Database"}, "ground_state": {"method": "r²SCAN+rVV10", "program": "our DFT code", "energy_above_hull_meV_per_atom": 0, "magnetic_order_without_4f_moments": "none"}, "notes_on_the_results": {"notes": ["Every transition is moved up by 0.31 eV, which makes the least direct gap 1.34 eV, as in HSE06. That is also its band gap.", "The transition across r²SCAN+rVV10's least direct gap, at Γ, is forbidden or nearly so: its Kane energy 2|p|²/m is under 0.01 eV. The first transition at that point whose mean Kane energy is 1 eV or more lies 1.23 eV higher.", "Direct absorption that is under 1 per μm, but can still matter in a thick piece, begins at the least direct gap of 1.34 eV.", "Some polarisation reaches 1 per μm at 1.82 eV, and at 2.10 eV all of them do, a spread of 0.28 eV. By axis, it is first reached at 2.00 eV along a, 2.10 eV along b and 1.82 eV along c.", "Up to 8 eV, the mean ε₂, smoothed by 0.1 eV, has peaks of 12 at 3.2 eV and 9.6 at 5.1 eV.", "Light of 589 nm lies above the direct gap, so the index there is the real part of a complex one, which we haven't tested and which can change fast with the wavelength. The mean index rises by 0.5609 from 656 to 486 nm, for an Abbe number of 4.1, which doesn't count, since the crystal absorbs at or near those wavelengths.", "Sunlight (AM1.5G) offers 35.0 mA/cm² above the band gap of 1.34 eV, of which a film 500 nm thick on a mirror, with no reflection at its front, absorbs 17.1. With only the radiative loss of a perfect absorber with that gap, a film's efficiency would be 16.1%.", "Spin–orbit coupling, which is left out, narrows the least direct gap by an estimated 0.21 eV, and may move the onsets by as much. The absorption at 589 nm could then be much stronger.", "The remaining notes are on the crystal's structure and ground state.", "The ground state's band edges weren't searched for again with spin–orbit coupling, so its gap with that may be too wide."]}, "run_times": {"this_property": ["Our DFT code, HSE06 single point with band energies (28 atoms, 6 k-points, bands at 5 k-points): 8.4 min on 32 vCPUs (AMD EPYC).", "Our DFT code, r²SCAN+rVV10 single point with independent-particle optics (28 atoms, 20 k-points, 10-point k-mesh for the optics, 424 bands, k·p interpolation between the k-points): 1.7 min on 16 vCPUs (AMD EPYC).", "Our DFT code, r²SCAN+rVV10 single point with independent-particle optics (28 atoms, 20 k-points, 1 k-point for the optics, 108 empty bands): 48 s on 16 vCPUs (AMD EPYC).", "Together these used 5.2 vCPU-hours."]}}